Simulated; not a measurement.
{"formula": "SrSiO3", "space_group": "P-1", "property": "vacancy", "of": {"defect": "Sr vacancy", "site": ["Sr", "2i", 0.4127, 0.7704, 0.349], "charge": 0}, "method": {"name": "r²SCAN supercell, relaxed in a fixed cell", "program": "dft", "known_error": "In 25 pure metals the vacancy's energy was 0.3 eV from the measured one on average and up to 1.1 eV off, and five vacancies other than O's in compounds with a gap were 0.2 to 1.1 eV too low; no alloy or metallic compound was checked, and of magnetic compounds only two oxides, whose O vacancies were 0.3 and 0.9 eV too high."}, "notes": ["It is in a supercell of 90 atoms that repeats every 11.0 Å.", "In the compound the chemical potential of Sr is at most its element's, and wherever it is lower, the vacancy costs less by as much.", "Only the neutral defect was calculated, though in a crystal with a gap a charged one may cost less.", "An element's sites are numbered in the order in which the structure lists them.", "The remaining notes are on the crystal's structure and ground state.", "A real form can lie above another if it is made at high pressure or temperature. DFT can also misrank two forms, as r²SCAN puts rutile above anatase, and hcp Co above bcc.", "The gap in r²SCAN is typically 20 to 30% too narrow, by our tests."], "caution": "Some of these results are doubtful; see the notes after them.", "structure": {"cell": {"a": 6.944, "b": 6.957, "c": 9.705, "alpha": 69.54, "beta": 83.24, "gamma": 75.49}, "sites": [["Sr", "2i", 0.0789, 0.4124, 0.3373], ["Sr", "2i", 0.2402, 0.251, 0.9976], ["Sr", "2i", 0.4127, 0.7704, 0.349], ["Si", "2i", 0.0445, 0.0179, 0.7044], ["Si", "2i", 0.2691, 0.7698, 0.9786], ["Si", "2i", 0.3849, 0.6636, 0.7071], ["O", "2i", 0.0318, 0.7413, 0.3943], ["O", "2i", 0.1335, 0.6034, 0.0554], ["O", "2i", 0.1363, 0.1009, 0.2611], ["O", "2i", 0.1373, 0.9937, 0.862], ["O", "2i", 0.2342, 0.8939, 0.622], ["O", "2i", 0.2731, 0.4756, 0.7377], ["O", "2i", 0.3822, 0.8371, 0.0824], ["O", "2i", 0.4254, 0.3718, 0.4004], ["O", "2i", 0.4403, 0.6866, 0.8612]], "relaxed_in": "r²SCAN", "starting_structure": "a calculated one from the Materials Project"}, "values": {"formation_energy_with_its_atom_put_in_its_element_eV": 10.55, "the_same_with_no_atom_moved_eV": 11.56, "element_as": "fcc Sr (space group Fm-3m, ferromagnetic in r²SCAN, unlike the real metal; the moments lower that metal by about 8 meV per Sr atom)", "change_of_net_moment_muB": null}, "ground_state": {"method": "r²SCAN", "program": "dft", "energy_above_hull_meV_per_atom": 16, "magnetic_order": "none"}, "notes_on_the_results": {"notes": ["Of the sites that DFT relaxed, the cheapest is Sr3.", "Relaxing moves the nearest atoms: 6 O by 0.13 to 0.37 Å outwards.", "It has no moment. A state with 2.0 μB lies 0.19 eV lower in this cell. It was set aside, since it lies higher once each has its estimated correction for band filling. That estimate is rough for such a vacancy, so its moment is unsure. The crystal's gap in r²SCAN is 5.15 eV, and the vacancy leaves 2.0 holes in the valence band or near it. Electrons or holes crowd the band of so small a cell, and an estimate of that, 0.30 eV, has been taken off the energy. Even so, the vacancy's energy can lie 0.5 eV from a lone one's.", "Many real oxides, nitrides and halides trap a hole on one or two anions beside a cation's vacancy, and a functional without exact exchange tends to spread it. So such a vacancy's empty levels may lie much deeper in the gap, and nothing here shows that it is a shallow acceptor.", "A learned potential (PET-OMat) gave DFT its first guesses, and found no other low minimum by pushing the atoms around this vacancy. From the undistorted crystal, DFT reached the same energy. Four further starting structures for DFT, on one of the sites, had a new bond between two of the vacancy's anions. Those gave no clearly lower form. Also relaxed: Sr3 from a starting structure with bonded anions, 0.40 eV higher (its largest move is O's 1.19 Å and its shortest new contact is O–O at 1.48 Å); Sr1, 1.20 eV higher (its largest move is O's 0.28 Å); Sr3 from a starting structure with bonded anions, 1.82 eV higher (its largest move is O's 0.84 Å and its shortest new contact is O–O at 1.58 Å). A further site was relaxed only with that potential, which can't rule out Sr2.", "The remaining notes are on the crystal's structure and ground state.", "The crystal lies 16 meV per atom above another structure of this formula, a measured one (COD 2006166) in space group C2/c."]}, "run_times": {"this_property": ["The learned potential PET-OMat, relaxations of a supercell with a vacancy (89 atoms, 3 defect positions): 2.4 min on 16 vCPUs (AMD EPYC).", "r²SCAN relaxation in a fixed cell, 12 runs (8 k-points): from 47 s (90 atoms, 6 steps) to 2.4 min (89 atoms, spin-polarised, 9 steps) on 16 vCPUs (AMD EPYC), summing to 18 min.", "r²SCAN single point, 22 runs: from 6 s (30 atoms, 24 k-points) to 96 s (89 atoms, 8 k-points, spin-polarised) on 16 vCPUs (AMD EPYC), summing to 22 min.", "Together these used 11 vCPU-hours.", "Its runs, timed or not, include those on the perfect crystal, but not any shared ones behind its element's energy."]}}